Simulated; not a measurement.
{"formula": "Y3AlC3", "space_group": "Pmma", "property": "surface energy and work function", "of": {"face": "(1 0 1)", "terminations": ["C, with C at 0.65 Å beneath it as cut", "Y, with Al at 0.28 Å beneath it as cut"]}, "method": {"name": "r²SCAN+rVV10 on a slab", "program": "dft", "known_error": "In our r²SCAN tests, work functions were 0.2 eV too low on average and up to 0.7 (37 faces of 16 crystals), and five elements' mean surface energies within 21% of measurement; compounds' are untested."}, "notes": ["The surface stress is rough: in our test on one face of a metal, it went from 0.8 to 1.9 N/m with the mesh and the thickness.", "Layers, chains or molecules can stay where the learned potential left them, with forces under the limit, so the outer atoms' moves are unsure.", "The cut breaks 11.5 Y–C (2.35 to 2.69 Å) bonds per nm², for the two new faces together.", "The slab's two sides differ, so its energy and stress are their means, and any pair of numbers is in the order of the terminations.", "The slab is bare and stoichiometric. A learned potential (PET-OMat) chose its cut and starting positions, from which r²SCAN+rVV10 relaxed it, with its middle held. A reconstruction may have been missed, and no other thickness was tried."], "structure": {"cell": {"a": 7.03, "b": 3.566, "c": 9.96}, "sites": [["Y", "2e", 0.25, 0, 0.0426], ["Y", "4j", 0.0089, 0.5, 0.3013], ["Al", "2e", 0.25, 0, 0.4934], ["C", "2e", 0.25, 0, 0.2915], ["C", "4j", 0.0087, 0.5, 0.9343]], "relaxed_in": "r²SCAN+rVV10", "starting_structure": "a calculated one from the Materials Project", "slab": {"atoms": 28, "thickness_A": 11.5, "surface_cell": {"a": 3.57, "b": 12.19, "gamma": 90.0}}}, "values": {"mean_surface_energy_J_per_m2": 1.48, "work_function_eV": [4.28, 3.45], "mean_tensile_surface_stress_averaged_over_directions_N_per_m": 0.0, "outer_atoms_move_out_from_slab_middle_A": [{"C": -0.23}, {"Y": -0.15}]}, "ground_state": {"method": "r²SCAN+rVV10", "program": "dft", "energy_above_hull_meV_per_atom": 0, "magnetic_order": "none"}, "run_times": {"this_property": ["The learned potential PET-OMat, first guess at the structure, which DFT may not use (14 atoms): 9 s on 4 vCPUs (Intel Xeon).", "The learned potential PET-OMat, screening and relaxations of candidate slabs, 4 runs: from 72 s (at most 112 atoms, 1 face) to 7.0 min (at most 112 atoms, 14 faces) on 16 vCPUs, summing to 11 min.", "r²SCAN+rVV10 relaxation in a fixed cell, 4 runs (cell with vacuum): from 38 s (28 atoms, 66 k-points, 5 steps) to 66 s (70 atoms, 16 k-points, 7 steps) on 16 vCPUs (AMD EPYC), summing to 3.5 min.", "r²SCAN+rVV10 single point, 5 runs: from 19 s (14 atoms, 896 k-points) to 84 s (70 atoms, 36 k-points, cell with vacuum) on 16 vCPUs (AMD EPYC), summing to 3.9 min.", "r²SCAN+rVV10 single point (14 atoms, 936 k-points): 72 s on 4 vCPUs (AMD EPYC).", "r²SCAN+rVV10 single point (14 atoms, 960 k-points): 3 s on one H100 GPU.", "Together these used 5.1 vCPU-hours and 3 s of an H100.", "These runs were for 4 cuts of its faces together."]}}